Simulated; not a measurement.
{"formula": "Cs2TlTeSe", "space_group": "P2_1/m", "property": "Bader charges", "method": {"name": "r²SCAN+rVV10, with Bader's analysis of the density", "program": "our DFT code", "known_error": "In our tests on over 100 crystals, our DFT code's and VASP's mean charges of an element differed by 0.01 e in the median, and by about 0.3 e at most, in perchlorates, where our DFT code's match a calculation with all the electrons."}, "notes": ["A Bader charge is not an oxidation state: in a salt it's usually smaller, and in an alloy it also counts how the atoms share the space.", "Our own script averages the atoms' charges, and gives any maximum of the density on a bond between two like atoms of a non-metal or metalloid to those atoms.", "Electrons between the atoms, as in an electride, count as an atom's unless the density has a maximum there.", "The values leave out spin–orbit coupling."], "caution": "The crystal's structure or ground state is in some doubt; see the notes after the results.", "values": {"mean_charges_e": {"Cs": 0.76, "Tl": 0.34, "Te": -0.76, "Se": -1.11}, "mean_basin_volumes_Å3": {"Cs": 39.8, "Tl": 30.4, "Te": 51.6, "Se": 45.1}}, "structure": {"cell": {"a": 8.143, "b": 5.722, "c": 8.957, "beta": 93.6}, "sites": [["Cs", "2e", 0.1332, 0.25, 0.449], ["Cs", "2e", 0.2418, 0.25, 0.9856], ["Tl", "2e", 0.5493, 0.25, 0.6631], ["Te", "2e", 0.5944, 0.25, 0.3142], ["Se", "2e", 0.8611, 0.25, 0.7811]], "relaxed_in": "r²SCAN+rVV10", "starting_structure": "a calculated one from the Alexandria database"}, "ground_state": {"method": "r²SCAN+rVV10", "program": "our DFT code", "energy_above_hull_meV_per_atom": 29, "magnetic_order": "none"}, "notes_on_the_results": {"notes": ["The remaining notes are on the crystal's structure and ground state.", "The crystal's relaxation moved far from the starting structure."]}, "run_times": {"this_property": ["Our DFT code, r²SCAN+rVV10 single point with Bader charges (10 atoms, 240 k-points): 17 s on 16 vCPUs (Intel Xeon)."]}}